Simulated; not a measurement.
{"formula": "CaMnIrSi2", "space_group": "I-4m2", "property": "electric field gradients and quadrupole couplings", "method": {"name": "r²SCAN", "program": "dft", "known_error": "These runs use the DFT code's usual PAW data, as the ground state did."}, "notes": ["The gradients are for atoms at rest. Vzz is the tensor's principal value of largest size. A coupling is the size of eQVzz/h, for the isotope's tabulated quadrupole moment Q (Stone, IAEA, INDC(NDS)-0833, 2021).", "Spin–orbit coupling is left out, which can move the gradients at and beside Ir. In our tests it moved some heavy elements' by next to nothing, and Bi's in Bi₂Se₃ by over half.", "The gradients are those of the magnetic state, whose order, uneven filling of the orbitals or slight distortion can give a site a gradient or an asymmetry that the structure's symmetry forbids. Where it makes a site's atoms differ, the largest is given. An NQR line leaves out the hyperfine field of that order, which would split it.", "The remaining notes are on the crystal's structure and ground state.", "r²SCAN can give a metal moments that are too large, or that the real one lacks, and can choose the wrong order."], "caution": "Some of these results are doubtful; see the notes after them.", "structure": {"cell": {"a": 3.988, "c": 10.387}, "sites": [["Ca", "2a", 0, 0, 0], ["Mn", "2c", 0, 0.5, 0.25], ["Ir", "2d", 0, 0.5, 0.75], ["Si", "4e", 0, 0, 0.3803]], "relaxed_in": "r²SCAN", "starting_structure": "a calculated one from the Alexandria database"}, "values": {"sites": {"Ca": {"Vzz_1e21_V_per_m2": -1.57, "asymmetry": 0.0, "isotope": "43Ca", "quadrupole_coupling_size_MHz": 1.55, "highest_NQR_line_MHz": 0.333}, "Mn": {"Vzz_1e21_V_per_m2": 0.57, "asymmetry": 0.0, "isotope": "55Mn", "quadrupole_coupling_size_MHz": 4.54, "highest_NQR_line_MHz": 1.36}, "Ir": {"Vzz_1e21_V_per_m2": 4.26, "asymmetry": 0.0, "Vzz_axis": "along c", "isotope": "191Ir", "quadrupole_coupling_size_MHz": 84.1, "highest_NQR_line_MHz": 42.0}, "Si": {"Vzz_1e21_V_per_m2": 1.41, "asymmetry": 0.81}}}, "ground_state": {"method": "r²SCAN", "program": "dft", "energy_above_hull_meV_per_atom": 0, "magnetic_order": "ferromagnetic"}, "notes_on_the_results": {"notes": ["By Löwdin's projections in the DFT code, Ir's d orbitals hold 8.11 electrons, and dxy + dx²−y² − (dxz + dyz)/2 − dz² is −0.06, with z along the axis of Vzz. These counts move charge from anions to cations, so they compare only between sites with like neighbours, and to about 0.03 electron. A positive imbalance makes Vzz more positive, but uneven p orbitals, which aren't counted, often outweigh it.", "The gradient at Ir is less sure than the known error says.", "At Ca, Mn and Si, a coarser mesh of k-points may change the gradient by up to a quarter, or by 0.04 × 10²¹ V/m² where it is small.", "Where the asymmetry is near 1, Vzz's sign and axis say little."]}, "run_times": {"this_property": ["r²SCAN single point with electric field gradients (5 atoms, 5,400 k-points, spin-polarised): 3.2 min on 4 vCPUs (Intel Xeon).", "r²SCAN single point with electric field gradients on a coarser k-mesh as a check (5 atoms, 2,304 k-points, spin-polarised): 1.8 min on 4 vCPUs (Intel Xeon).", "r²SCAN single point (5 atoms, 2,304 k-points, spin-polarised): 87 s on 4 vCPUs (AMD EPYC).", "Together these used 26 vCPU-minutes."]}}